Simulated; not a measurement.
{"formula": "La4AgGa12", "space_group": "Im-3m", "property": "orbital make-up of the electronic states", "method": {"name": "r²SCAN, with Löwdin's projections of the states", "program": "our DFT code", "known_error": "In our tests on 61 crystals, our DFT code and VASP agreed within 0.05 eV on a centre and 1 point on a share nine times in ten, but another choice of orbitals often changes a share by 10 to 60% of itself, and typically moves a centre by 0.1 eV, or by 0.3 for an early metal's d and 0.7 for a metal's p."}, "notes": ["Our DFT code projects the states on free atoms' orbitals, made orthogonal by Löwdin's method, and our own script averages over energy, so counts and shares are approximate.", "A shell's centre is the mean energy of the middle 80% of its filled states, over all its element's atoms, and its marks are the means around their 10% and 90% points. Its count includes its share of the bonds, so a formally empty shell has one too.", "Energies are from the Fermi level, and states are counted down to −12 eV, or −17 for La 5d, Ga 4s and Ga 4p. A shell may have gaps between its marks, so its centre is a mean and needn't be a level. Weight in a distant band can pull a mark far out, and the centre too.", "Densities of states are of both spins, and are converged to about 5%, except beside narrow peaks and in dips. Those at the Fermi level are averaged over about 0.1 eV, so beside a steep edge they take in its tail.", "The rest of the states lies in shells that aren't named, such as most elements' outer s, or in no orbital, as between the atoms. Most metals' empty p shells aren't projected on, so their neighbours' counts and shares take in part of that weight.", "The d shell of La is wide enough to take in part of the neighbours' states, so its weight in the filled states and at the Fermi level can be too high.", "The f shell of La is empty in the free atom, so its count is mixed in from other states, and its weight in the filled states and at the Fermi level depends much on the projection."], "values": {"filled_shells": {"La 5d": {"electrons_per_atom": 2.4, "centre_eV": -2.47, "lower_mark_eV": -6.6, "upper_mark_eV": -0.6}, "La 4f": {"electrons_per_atom": 0.2, "centre_eV": -1.41, "lower_mark_eV": -4.7, "upper_mark_eV": -0.2}, "Ag 4d": {"electrons_per_atom": 9.7, "centre_eV": -5.11, "lower_mark_eV": -5.9, "upper_mark_eV": -4.4}, "Ga 4s": {"electrons_per_atom": 1.1, "centre_eV": -5.9, "lower_mark_eV": -9.0, "upper_mark_eV": -2.3}, "Ga 4p": {"electrons_per_atom": 1.9, "centre_eV": -2.93, "lower_mark_eV": -8.1, "upper_mark_eV": -0.7}}, "states_at_the_fermi_level_per_eV_per_atom": 0.35, "mean_states_per_eV_per_atom_in_ranges_from_the_fermi_level": {"−1.5 to 0 eV": 0.54, "−0.3 to 0 eV": 0.32, "0 to 0.3 eV": 0.38, "0 to 1.5 eV": 0.42}, "shares_at_the_fermi_level_percent": {"Ga 4p": 48, "La 5d": 26, "Ga 4s": 14, "La 4f": 8, "Ag 4d": 1, "the rest": 4}, "states_at_the_fermi_level_per_eV_per_atom_of_its_element": {"La 5d": 0.39, "La 4f": 0.12, "Ag 4d": 0.059, "Ga 4s": 0.068, "Ga 4p": 0.24}}, "structure": {"cell": {"a": 8.953}, "sites": [["La", "8c", 0.25, 0.25, 0.25], ["Ag", "2a", 0, 0, 0], ["Ga", "12d", 0.25, 0, 0.5], ["Ga", "12e", 0.3124, 0, 0]], "relaxed_in": "r²SCAN", "starting_structure": "a calculated one from the Alexandria database"}, "ground_state": {"method": "r²SCAN", "program": "our DFT code", "energy_above_hull_meV_per_atom": 88, "magnetic_order": "none"}, "notes_on_the_results": {"notes": ["Within 1.5 eV of the Fermi level the density of states, per eV and atom and averaged over about 0.1 eV, is highest (0.86) at −1.15 eV. It stays above half of that from −2.08 to −0.58 eV, which reaches beyond those 1.5 eV. Within 1.5 eV of the Fermi level it is lowest (0.28) at +0.85 eV."]}, "run_times": {"this_property": ["Our DFT code, r²SCAN single point with density of states (17 atoms, 6×6×6 k-mesh, 11×11×11 k-mesh for the density of states): 33 s on 16 vCPUs (Intel Xeon)."]}}